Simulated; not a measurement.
{"formula": "CuMnPdO4", "space_group": "Imma", "property": "orbital make-up of the electronic states", "method": {"name": "r²SCAN+U (U = 3 eV on Cu and 1.7 eV on Mn), with Löwdin's projections of the states", "program": "our DFT code", "known_error": "In our tests on eleven compounds of Cr to Ni, VASP's U, which acts on other orbitals than our DFT code's, gave the d states 1 to 9 points more of the valence edge, in one made the lowest empty state another band's, and moved the d states' centre up by up to 0.4 eV and the anion's p down by up to 0.6 in the five where those were compared, while another choice of orbitals often changes a share by 10 to 60% of itself."}, "notes": ["Our DFT code projects the states on free atoms' orbitals, made orthogonal by Löwdin's method, and our own script averages over energy, so counts and shares are approximate.", "A shell's centre is the mean energy of the middle 80% of its filled states, over all its element's atoms, and its marks are the means around their 10% and 90% points. Its count includes its share of the bonds, so a formally empty shell has one too.", "What a shell has below the lowest energy that is counted, as in the 2s bands of N, O and F, is left out, so its count can be short.", "Energies are from the valence-band top, and states are counted down to −12 eV. A shell may have gaps between its marks, so its centre is a mean and needn't be a level. Weight in a distant band can pull a mark far out, and the centre too.", "The U lowers the filled states of the shell that it acts on and raises the empty ones, so these figures depend on its size.", "The shares of the highest filled and the lowest empty state are means over any states that are degenerate with them. Those within 0.3 eV can differ, since a flatter band nearby can outweigh that state.", "The rest of the states lies in shells that aren't named, such as most elements' outer s, or in no orbital, as between the atoms. Most metals' empty p shells aren't projected on, so their neighbours' counts and shares take in part of that weight.", "The remaining notes are on the crystal's structure and ground state.", "In our tests on oxides, the gap in r²SCAN with a U missed measured ones by 0.5 eV on average, and was about as often too wide as too narrow.", "r²SCAN+U can choose the wrong magnetic order, or give one to a crystal that really has none."], "caution": "The crystal's structure or ground state is in some doubt; see the notes after the results.", "values": {"filled_shells": {"Cu 3d": {"electrons_per_atom": 9.7, "centre_eV": -1.52, "lower_mark_eV": -3.9, "upper_mark_eV": -0.5}, "Mn 3d": {"electrons_per_atom": 4.9, "centre_eV": -4.21, "lower_mark_eV": -6.7, "upper_mark_eV": -1.6}, "Pd 4d": {"electrons_per_atom": 8.0, "centre_eV": -4.46, "lower_mark_eV": -7.1, "upper_mark_eV": -1.9}, "O 2p": {"electrons_per_atom": 5.0, "centre_eV": -4.61, "lower_mark_eV": -6.9, "upper_mark_eV": -1.5}}, "shares_within_0.3_eV_of_the_valence_band_top_percent": {"O 2p": 41, "Cu 3d": 34, "Mn 3d": 18, "Pd 4d": 4, "the rest": 3}, "shares_within_0.3_eV_of_the_conduction_band_bottom_percent": {"Pd 4d": 41, "O 2p": 34, "Cu 3d": 8, "Mn 3d": 5, "the rest": 12}, "shares_of_the_highest_filled_state_percent": {"O 2p": 45, "Cu 3d": 29, "Mn 3d": 20, "Pd 4d": 3, "the rest": 2}, "shares_of_the_lowest_empty_state_percent": {"Pd 4d": 43, "O 2p": 29, "Cu 3d": 12, "the rest": 16}}, "structure": {"cell": {"a": 5.797, "b": 6.034, "c": 8.843}, "sites": [["Cu", "4e", 0, 0.25, 0.641], ["Mn", "4c", 0.25, 0.25, 0.25], ["Pd", "4a", 0, 0, 0], ["O", "8h", 0, 0.0328, 0.2295], ["O", "8i", 0.2329, 0.25, 1.0012]], "relaxed_in": "r²SCAN+U (U = 3 eV on Cu and 1.7 eV on Mn)", "starting_structure": "a calculated one from the Alexandria database"}, "ground_state": {"method": "r²SCAN+U", "program": "our DFT code", "energy_above_hull_meV_per_atom": 103, "magnetic_order": "antiferromagnetic"}, "notes_on_the_results": {"notes": ["The remaining notes are on the crystal's structure and ground state.", "The electrons with a U may settle in several states, and this is the lowest that a search found in this cell."]}, "run_times": {"this_property": ["Our DFT code, r²SCAN+U single point with density of states (14 atoms, 7×7×7 k-mesh, 13×13×13 k-mesh for the density of states, spin-polarised): 1.9 min on 16 vCPUs (AMD EPYC)."]}}